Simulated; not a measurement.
{"property": "local vibrational modes of a defect", "host": "germanium", "formula": "Ge", "defect": "B on a site of Ge paired with an interstitial O", "symbol": "B_Ge–O_i", "charge": "-1", "space_group_of_the_host": "Fd-3m", "series": ["Local modes of an interstitial O paired with another defect, in germanium", "Local modes of B_Ge–O_i in germanium, by charge", "Local modes of B_Ge–O_i(-1) across hosts"], "method": "Every value is calculated by DFT, and not measured, in the plane-wave PAW program VASP 6.6.1, and is in the meta-GGA r²SCAN unless it's under another method's name. The cell has 64 sites, on the measured lattice (at 298 K, doi:10.1107/S0021889875010965), with a shifted 2×2×2 k-mesh, a cutoff of 500 eV and the PAW files B_GW, Ge_d and O_GW_new. Its charge has a uniform background, and its forces no correction for that. Each run began with a rough one in PBEsol, from neutral atoms, whose mismatch in charge can set off a BRMIX warning there. The form and spin that it starts from were the lowest at this charge in HSE06, in a search of many sites, shapes and spins in our DFT code, on an earlier build, in which this charge is stable for some Fermi levels. That leaves out states whose carrier spreads into the host's bands. Such a search misses a lower form in about 4% of cases. r²SCAN relaxed that start, and moved each light atom (B#2 and O#1) by ±0.02 Å along three axes. The other force constants began as the perfect supercell's in r²SCAN, with guessed springs for new bonds. Those that a local mode needs were then calculated, by further moves along it, until at least 95% of it lay along calculated moves. That analysis is by our own code. To compare methods, r²SCAN, the screened hybrid HSE06 and the GGAs PBEsol and RPBE were each set to relax the defect in a cell of 64 sites with one k-point, and to move it there along the highest of those modes, up to three (only the highest of a degenerate set), allowing for a small change in their shape. All keep that one lattice. Each method's own would change its values. There is no dispersion term, spin–orbit coupling, temperature or zero-point expansion of the lattice.", "lab_check": "For modes of heavier atoms, r²SCAN passed a check against 45 measured lines in semiconductors, with none in an oxide. It found no mode for one. Its harmonic values of the rest were 2.0% off on average and 9% at worst, and its changes between defects in one host were 8% off, with the right sign in 269 of the 270 that were over 3%. HSE06 was about 2% off, and PBEsol and RPBE 3 to 4% too low. Over both H and heavier atoms, 45 isotope shifts were 4.6% off. Most of the measured lines were read in abstracts, reviews and tables, and no mode in a gap of the host's bands was among them.", "known_error": "No larger cell was tried in this host. In silicon, a cell of this size with this k-mesh mostly gave wavenumbers up to 3% lower than one of 216 sites, and another structure for H beside Pt or Ag. Harder PAW files at 950 eV changed 115 defects' modes by 0.5% on average and 7% at most. Moving every atom changed three defects' by at most 0.2%. A mode near a band's edge can count as local in one cell and not in another, and one can be missed if it's weakly localised, above all in a gap, or if it lies mostly on a displaced neighbour. Under 1,000 cm⁻¹ HSE06's values, which come from its forces, are now and then rough. ", "definitions": "A local mode here lies outside the perfect crystal's phonon bands (over 1% above their top, or in a gap and 2.5% clear of them), and has at least 30% of its kinetic energy on the light atoms and their neighbours. The defect's other atoms may have modes of their own, which are given apart, and only where they were calculated and lie over 2% above the bands. The point group is that of the atoms within about 3 Å of the defect, to 0.05 Å. Modes that it makes degenerate are given as one, at their mean, since the cell's shape and its k-points can split them, and can lower the point group too. Wavenumbers are harmonic unless they're called anharmonic, and are for each element's commonest isotope. Whether a mode shows in infrared absorption or Raman scattering isn't calculated. A light atom's force constants and own wavenumbers are with every other atom held, along its three principal axes, and aren't lines of a spectrum. Its quartiles are those of the wavenumbers among which its kinetic energy along that axis is shared once all atoms move. Inside the host's bands these are rough, since they rest mostly on the perfect crystal's force constants, and are no sharp lines. A small v is a vacancy.", "structure_in_r²SCAN": {"shape": "One O lies between the sites, with 1 B at 1.37 Å and 1 Ge at 1.78 Å. One B lies on a 4-fold site of Ge, with 1 O at 1.37 Å and 3 Ge at 2.15 to 2.18 Å. Those two atoms are 1.37 Å apart.", "point_group": "C1, but within 0.15 Å of Cs", "atoms_Å": {"O#1": "0.000 0.000 0.000", "B#2": "-1.075 -0.624 -0.581", "Ge#3": "0.592 1.163 1.215", "Ge#4": "0.091 -1.905 -1.849", "Ge#5": "-2.361 0.714 -1.718", "Ge#6": "-2.347 -1.764 0.772", "Ge#7": "-1.107 2.390 2.446"}, "largest_force_left_eV/Å": 0.006}, "electrons_in_r²SCAN": {"net_spin_μB": 0, "least_gap_within_one_spin_at_the_k_point_eV": 0.8, "energies_of_other_net_spins_above_it_unrelaxed_with_64_sites_and_one_k_point_eV": {"2 μB": 0.92}}, "top_of_the_host's_phonon_bands_in_r²SCAN": "297 cm⁻¹, from the force constants of a perfect cell of 216 sites.", "local_modes": [{"r²SCAN_wavenumber_cm⁻¹": 1137, "degeneracy": 1, "lies": "283% above the host's phonon bands", "motion": "It's shared by O#1 and B#2.", "shares_of_its_kinetic_energy": {"O#1": 0.53, "B#2": 0.47}, "moves_for_a_longest_of_1": {"O#1": "0.60 0.46 0.45", "B#2": "-0.77 -0.46 -0.43"}, "changes_of_bonds_with_those_moves": {"O#1–B#2": 1.87, "B#2–Ge#4": -0.1, "B#2–Ge#5": -0.4, "B#2–Ge#6": -0.42, "O#1–Ge#3": -0.84}, "direction_of_O#1's_move": "8° from a ⟨111⟩ direction", "isotopes_in_r²SCAN": [{"change": "¹⁰B in place of ¹¹B at B#2", "wavenumber_cm⁻¹": 1164, "shift_cm⁻¹": 26.6}, {"change": "¹⁸O in place of ¹⁶O at O#1", "wavenumber_cm⁻¹": 1104, "shift_cm⁻¹": -33.5}], "by_method_with_64_sites_and_one_k_point_cm⁻¹": {"r²SCAN": 1152, "HSE06": 1171, "PBEsol": 1140, "RPBE": 1116}, "methods'_range_as_%_of_their_mean": 4.8}, {"r²SCAN_wavenumber_cm⁻¹": 593, "degeneracy": 1, "lies": "100% above the host's phonon bands", "motion": "It's shared by O#1 and B#2.", "shares_of_its_kinetic_energy": {"O#1": 0.43, "B#2": 0.41, "Ge#3": 0.15}, "moves_for_a_longest_of_1": {"O#1": "-0.20 -0.57 -0.60", "B#2": "-0.78 -0.45 -0.43", "Ge#3": "0.09 0.15 0.16"}, "changes_of_bonds_with_those_moves": {"O#1–B#2": 0.33, "B#2–Ge#4": -0.11, "B#2–Ge#5": -0.43, "B#2–Ge#6": -0.46, "O#1–Ge#3": 1.09}, "direction_of_O#1's_move": "14° from a ⟨110⟩ direction", "isotopes_in_r²SCAN": [{"change": "¹⁰B in place of ¹¹B at B#2", "wavenumber_cm⁻¹": 604, "shift_cm⁻¹": 11.2}, {"change": "¹⁸O in place of ¹⁶O at O#1", "wavenumber_cm⁻¹": 578, "shift_cm⁻¹": -15.3}], "by_method_with_64_sites_and_one_k_point_cm⁻¹": {"r²SCAN": 584, "HSE06": 598, "PBEsol": 556, "RPBE": 547}, "methods'_range_as_%_of_their_mean": 8.9}, {"r²SCAN_wavenumber_cm⁻¹": 541, "degeneracy": 1, "lies": "82% above the host's phonon bands", "motion": "It mainly stretches Ge#4–B#2.", "shares_of_its_kinetic_energy": {"B#2": 0.92, "Ge#4": 0.05, "O#1": 0.02}, "moves_for_a_longest_of_1": {"O#1": "0.11 -0.04 -0.05", "B#2": "-0.60 0.57 0.56", "Ge#4": "0.05 -0.05 -0.05"}, "changes_of_bonds_with_those_moves": {"B#2–Ge#4": 1.09, "B#2–Ge#5": -0.44, "B#2–Ge#6": -0.43}, "direction_of_B#2's_move": "2° from a ⟨111⟩ direction", "isotopes_in_r²SCAN": [{"change": "¹⁰B in place of ¹¹B at B#2", "wavenumber_cm⁻¹": 565, "shift_cm⁻¹": 24.1}, {"change": "¹⁸O in place of ¹⁶O at O#1", "wavenumber_cm⁻¹": 540, "shift_cm⁻¹": -0.6}], "by_method_with_64_sites_and_one_k_point_cm⁻¹": {"r²SCAN": 545, "HSE06": 558, "PBEsol": 544, "RPBE": 559}, "methods'_range_as_%_of_their_mean": 2.6}, {"r²SCAN_wavenumber_cm⁻¹": 489, "degeneracy": 1, "lies": "65% above the host's phonon bands", "motion": "B#2 moves to and fro between Ge#5 and Ge#6, lengthening one distance as it shortens the other: an asymmetric stretch.", "shares_of_its_kinetic_energy": {"B#2": 0.92, "Ge#5": 0.03, "Ge#6": 0.03}, "moves_for_a_longest_of_1": {"O#1": "0.01 0.06 -0.07", "B#2": "0.02 -0.69 0.72", "Ge#5": "-0.03 0.05 -0.04", "Ge#6": "0.03 0.04 -0.05"}, "changes_of_bonds_with_those_moves": {"B#2–Ge#5": 0.88, "B#2–Ge#6": -0.87}, "direction_of_B#2's_move": "1° from a ⟨110⟩ direction", "isotopes_in_r²SCAN": [{"change": "¹⁰B in place of ¹¹B at B#2", "wavenumber_cm⁻¹": 511, "shift_cm⁻¹": 21.9}]}, {"r²SCAN_wavenumber_cm⁻¹": 304, "degeneracy": 1, "lies": "2% above the host's phonon bands", "shares_of_its_kinetic_energy": {"Ge#3": 0.2, "O#1": 0.14, "Ge#7": 0.14, "Ge#5": 0.07, "Ge#6": 0.07}, "moves_for_a_longest_of_1": {"O#1": "0.92 -0.22 -0.31", "B#2": "0.38 0.15 0.10", "Ge#3": "-0.38 0.24 0.30", "Ge#4": "-0.07 -0.02 -0.02", "Ge#5": "-0.26 -0.05 -0.20", "Ge#6": "-0.25 -0.20 -0.03", "Ge#7": "0.43 -0.10 -0.10"}, "changes_of_bonds_with_those_moves": {"B#2–Ge#5": 0.41, "B#2–Ge#6": 0.47, "O#1–Ge#3": 0.29}, "isotopes_in_r²SCAN": [{"change": "¹⁸O in place of ¹⁶O at O#1", "wavenumber_cm⁻¹": 302, "shift_cm⁻¹": -1.9}]}], "light_atoms_in_r²SCAN": [{"atom": "B#2", "neighbours_Å": {"O#1": 1.372, "Ge#4": 2.147, "Ge#5": 2.176, "Ge#6": 2.179}, "principal_axes": [{"axis": "-0.76 -0.47 -0.44", "force_constant_eV/Å²": 30.5, "own_wavenumber_cm⁻¹": 868, "quartiles_cm⁻¹": [590, 590, 1140]}, {"axis": "-0.65 0.55 0.53", "force_constant_eV/Å²": 10.9, "own_wavenumber_cm⁻¹": 519, "quartiles_cm⁻¹": [540, 540, 540]}, {"axis": "0.01 -0.69 0.72", "force_constant_eV/Å²": 8.97, "own_wavenumber_cm⁻¹": 471, "quartiles_cm⁻¹": [490, 490, 490]}]}, {"atom": "O#1", "neighbours_Å": {"B#2": 1.372, "Ge#3": 1.783}, "angle_between_them_°": 148, "principal_axes": [{"axis": "-0.63 -0.55 -0.55", "force_constant_eV/Å²": 47.6, "own_wavenumber_cm⁻¹": 899, "quartiles_cm⁻¹": [590, 1140, 1140]}, {"axis": "-0.77 0.39 0.50", "force_constant_eV/Å²": 5.16, "own_wavenumber_cm⁻¹": 296, "quartiles_cm⁻¹": [200, 260, 290]}, {"axis": "0.06 -0.74 0.67", "force_constant_eV/Å²": 1.2, "own_wavenumber_cm⁻¹": 143, "quartiles_cm⁻¹": [20, 120, 180]}]}], "bonds_by_method_with_64_sites_and_one_k_point_Å": {"O#1–B#2": {"r²SCAN": 1.368, "HSE06": 1.368, "PBEsol": 1.373, "RPBE": 1.381}}, "host_crystal": {"primitive_cell_Å": ["0.0000 2.8289 -2.8289", "-2.8285 -2.8288 0.0000", "0.0000 2.8289 2.8289"], "supercell_matrices": {"64 sites": [[2, 4, 2], [2, 0, 2], [2, 0, -2]]}}, "run_times": ["r²SCAN relaxation, force constants and local modes, in VASP, in the small cell, on a 2×2×2 k-mesh (65 atoms): 8,759 s on 32 vCPUs (Intel Xeon).", "r²SCAN relaxation and displacements, in VASP, in the small cell (65 atoms): 1,736 s on 16 vCPUs (AMD EPYC).", "HSE06 relaxation and displacements, in VASP, in the small cell (65 atoms): 3,352 s on 32 vCPUs (Intel Xeon).", "PBEsol relaxation and displacements, in VASP, in the small cell (65 atoms): 952 s on 16 vCPUs (AMD EPYC).", "RPBE relaxation and displacements, in VASP, in the small cell (65 atoms): 2,671 s on 16 vCPUs (AMD EPYC).", "r²SCAN single point at another spin, in VASP, in the small cell (65 atoms): 144 s on 32 vCPUs (AMD EPYC)."]}